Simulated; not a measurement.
{"formula": "Sr3Al5", "space_group": "P6_3/mmc", "property": "Bader charges", "method": {"name": "r²SCAN, with Bader's analysis of the density", "program": "our DFT code", "known_error": "In our tests on over 100 crystals, our DFT code's and VASP's mean charges of an element differed by 0.01 e in the median, and by about 0.3 e at most, in perchlorates, where our DFT code's match a calculation with all the electrons."}, "notes": ["Sites are numbered by element in the order of the structure's list, and are given only where an element's atoms differ by 0.05 e or more.", "A Bader charge is not an oxidation state: in a salt it's usually smaller, and in an alloy it also counts how the atoms share the space.", "Our own script averages the atoms' charges, and gives any maximum of the density on a bond between two like atoms of a non-metal or metalloid to those atoms.", "Electrons between the atoms, as in an electride, count as an atom's unless the density has a maximum there."], "structure": {"cell": {"a": 5.803, "c": 14.49}, "sites": [["Sr", "2a", 0, 0, 0], ["Sr", "4f", "1/3", "2/3", 0.1255], ["Al", "4f", "1/3", "2/3", 0.605], ["Al", "6h", 0.8384, 0.6768, 0.25]], "relaxed_in": "r²SCAN", "starting_structure": "a calculated one, made by putting other elements into a structure from the Materials Project or the Crystallography Open Database and relaxing it with the learned potential PET-OMat"}, "values": {"mean_charges_e": {"Sr": 1.25, "Al": -0.75}, "charges_of_unlike_sites_e": {"Sr1": 1.3, "Sr2": 1.22, "Al1": -1.15, "Al2": -0.48}, "mean_basin_volumes_Å3": {"Sr": 21.6, "Al": 29.3}}, "ground_state": {"method": "r²SCAN", "program": "our DFT code", "energy_above_hull_meV_per_atom": 1, "magnetic_order": "none"}, "run_times": {"this_property": ["Our DFT code, r²SCAN single point with Bader charges (16 atoms, 324 k-points): 13 s on 16 vCPUs (AMD EPYC)."]}}